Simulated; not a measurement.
{"formula": "Fe2Co", "space_group": "Cmmm", "property": "optical response and colour of a metal", "method": {"name": "r²SCAN", "program": "dft", "known_error": "In our tests on 21 metals, its reflectance near 633 nm missed the measured one by 4 percentage points in the median, but by 19 to 28 in copper, TiN and AuAl₂, and in an earlier test by 38 in VN."}, "notes": ["The spectrum is that of independent particles, without local fields or spin–orbit coupling. The free electrons' damping isn't calculated, but taken as 0.1 eV. The transitions between bands are smeared by 0.1 eV, and their lifetimes, which would smooth peaks and dips, are left out.", "A reflectance is a flat surface's at normal incidence, and the colour is that of its mirror reflection in daylight. They and ε are means over polarisations. The film is free-standing and has that mean ε, and the sunlight is AM1.5G. The sphere is far smaller than the wavelength, and a value for a range is a mean over photon energy. The dip is the lowest clear local minimum from 390 to 750 nm, and its place is only rough.", "These are the figures of the magnetic order that is given, and can change much with that order. The plasma energy and colour can be far off if the moments are false.", "The lowest plasmon is taken as the first energy at which ε₁ rises through zero with an ε₂ under 2, or under 5 if that zero is sharp. The strongest peak of energy loss can lie far higher.", "The remaining notes are on the crystal's structure and ground state.", "r²SCAN puts the magnetic metals Cr, Fe and Co too low in energy beside many of their compounds, so one that has been made can seem unstable, most of all where that element is among its competing phases.", "r²SCAN can give a metal moments that are too large, or that the real one lacks, and can choose the wrong order."], "values": {"unscreened_plasma_energy_of_free_electrons_eV": 6.21, "polarisation_of_plasmon_and_onset": "none, as they are those of the mean ε", "lowest_plasmon_eV": 7.0, "interband_onset_eV": null, "reflectance_percent": {"450 nm": 51, "550 nm": 53, "633 nm": 54, "650 nm": 54}, "permittivity_at_633_nm": {"ε1": -0.49, "ε2": 20}, "dip_in_reflectance": {"wavelength_nm": 440, "reflectance_percent": 51}, "interband_ε2": {"0.5 eV": 21, "0.75 eV": 28, "1 eV": 29, "1.25 eV": 23, "1.5 eV": 21, "2 eV": 19, "3 eV": 18, "5 eV": 5.4}, "plasmonic_quality_−ε1/ε2_at_633_nm": 0.02, "colour_CIELAB": {"L*": 78, "a*": 0, "b*": 1, "C*": 1}, "sunlight_absorbed_by_an_opaque_piece_percent": 38, "daylight_through_a_10_nm_film_percent": 23, "width_of_hyperbolic_range_eV": 0.0, "absorption_of_a_small_sphere_in_water_um2_per_um3": {"400 to 700 nm": 13, "700 to 1350 nm": 5.7}, "mean_interband_ε2_from_800_to_2500_nm": 25}, "structure": {"cell": {"a": 4.018, "b": 12.074, "c": 2.824}, "sites": [["Fe", "2a", 0, 0, 0], ["Fe", "2c", 0.5, 0, 0.5], ["Fe", "4i", 0, 0.3323, 0], ["Co", "4j", 0, 0.1669, 0.5]], "relaxed_in": "r²SCAN", "starting_structure": "a calculated one from the Alexandria database"}, "ground_state": {"method": "r²SCAN", "program": "dft", "energy_above_hull_meV_per_atom": 2, "magnetic_order": "ferromagnetic"}, "notes_on_the_results": {"notes": ["The mean ε₁ first rises through zero at 2.09 eV, but with an ε₂ of 19 that is too damped to count as a plasmon. The lowest zero that is sharp, or has little loss, is the plasmon at 7.00 eV. By axis, the lowest plasmons are: 7.00 eV (a zero at 2.14 eV is too damped) along a, 6.97 eV (a zero at 1.95 eV is too damped) along b and 7.04 eV (a zero at 1.91 eV is too damped) along c.", "Up to 8 eV, the mean ε₂ of the transitions between bands has local peaks of 32 at 0.9 eV and 6.6 at 7.6 eV. It is already over 1 at 0.3 eV, the lowest energy that is looked at, so no onset is given. A clear window, in which it stays under 1 just above the plasmon, is looked for only where the plasmon lies under 5 eV.", "The absorption of a small sphere of it in water has no strong, clear peak between 0.5 and 5 eV, but rises to 89 μm² per μm³ by 5 eV. The sphere's plasmon needs ε₁ near −3.5 and a small ε₂.", "From 1.96 eV to 2.72 eV, ε₁ is negative for one polarisation and positive for another, and that is the widest of several such stretches. But to count as hyperbolic it has to be larger in size than ε₂ in both, and no such range is 0.05 eV wide. Within that stretch it comes nearest at 2.48 eV, where ε is 1.7 + 19i along a, −0.12 + 19i along b and −1.0 + 18i along c."]}, "run_times": {"this_property": ["r²SCAN single point with independent-particle optics (6 atoms, 1,152 k-points, 53 empty bands, spin-polarised): 38 min on 4 vCPUs (AMD EPYC)."]}}